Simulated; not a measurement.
{"formula": "CaMgAg", "space_group": "Pnma", "property": "Raman spectrum", "method": {"name": "harmonic modes at Γ, from force constants by perturbation theory in r²SCAN", "program": "The DFT code, with our own scripts for the modes and their symmetries", "known_error": "In our tests on 8 metals, half of 23 measured Raman lines were met within 2.1%, but three were 13 to 15% off."}, "notes": ["The lines' areas aren't calculated.", "The k-points can move a metal's low modes far: in our tests a denser mesh raised one by half in one metal, and made a large imaginary one real in another."], "caution": "Some of these results are doubtful; see the notes after them.", "values": {"lines_allowed_by_symmetry": 18, "strongest_line_cm-1": null, "strongest_line_percent_of_area": null, "strongest_line_efficiency_1e-9_per_cm_per_sr": null, "total_efficiency_1e-9_per_cm_per_sr": null, "lines": [{"frequency_cm-1": 64, "symmetry": "Ag", "kinetic_energy_and_motion": "Ag 93%"}, {"frequency_cm-1": 70, "symmetry": "Ag", "kinetic_energy_and_motion": "Ag 80%, Ca 16%"}, {"frequency_cm-1": 80, "symmetry": "B1g", "kinetic_energy_and_motion": "Ag 92%"}, {"frequency_cm-1": 81, "symmetry": "B3g", "kinetic_energy_and_motion": "Ag 97%"}, {"frequency_cm-1": 86, "symmetry": "B2g", "kinetic_energy_and_motion": "Ag 98%"}, {"frequency_cm-1": 91, "symmetry": "B2g", "kinetic_energy_and_motion": "Ag 99%"}, {"frequency_cm-1": 127, "symmetry": "Ag", "kinetic_energy_and_motion": "Ca 75%, Ag 17%"}, {"frequency_cm-1": 141, "symmetry": "B1g", "kinetic_energy_and_motion": "Ca 80%"}, {"frequency_cm-1": 143, "symmetry": "B2g", "kinetic_energy_and_motion": "Ca 80%, Mg 18%"}, {"frequency_cm-1": 154, "symmetry": "Ag", "kinetic_energy_and_motion": "Ca 85%"}, {"frequency_cm-1": 156, "symmetry": "B3g", "kinetic_energy_and_motion": "Ca 100%"}, {"frequency_cm-1": 164, "symmetry": "B2g", "kinetic_energy_and_motion": "Ca 97%"}, {"frequency_cm-1": 197, "symmetry": "Ag", "kinetic_energy_and_motion": "Mg 92%"}, {"frequency_cm-1": 200, "symmetry": "B2g", "kinetic_energy_and_motion": "Mg 95%"}, {"frequency_cm-1": 211, "symmetry": "B3g", "kinetic_energy_and_motion": "Mg 97%"}, {"frequency_cm-1": 218, "symmetry": "Ag", "kinetic_energy_and_motion": "Mg 84%"}, {"frequency_cm-1": 220, "symmetry": "B2g", "kinetic_energy_and_motion": "Mg 84%, Ca 16%"}, {"frequency_cm-1": 224, "symmetry": "B1g", "kinetic_energy_and_motion": "Mg 86%"}], "optical_modes_by_where_symmetry_allows_them": {"Raman": "6Ag + 3B1g + 6B2g + 3B3g", "infrared": "5B1u + 2B2u + 5B3u", "neither Raman nor infrared": "3Au"}}, "structure": {"cell": {"a": 7.528, "b": 4.453, "c": 8.883}, "sites": [["Ca", "4c", 0.0358, 0.25, 0.1762], ["Mg", "4c", 0.1374, 0.25, 0.5593], ["Ag", "4c", 0.2651, 0.25, 0.8714]], "relaxed_in": "r²SCAN", "starting_structure": "a calculated one from the Materials Cloud three-dimensional crystals database, as copied in the data set Massive Atomic Diversity"}, "ground_state": {"method": "r²SCAN", "program": "dft", "energy_above_hull_meV_per_atom": 0, "magnetic_order": "none"}, "notes_on_the_results": {"notes": ["In r²SCAN the crystal has no gap, so any laser would be in resonance.", "A separate calculation of its harmonic spectrum, by frozen waves, found no imaginary mode at its own wavevectors."]}, "run_times": {"this_property": ["r²SCAN DFPT Γ-point phonons with their ground state (12 atoms, 320 k-points): 18 min on 16 vCPUs (AMD EPYC)."]}}